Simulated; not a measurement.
{"formula": "Er2Be2GeO7", "space_group": "P-42_1m", "property": "orbital make-up of the electronic states", "method": {"name": "r²SCAN, with Löwdin's projections of the states", "program": "our DFT code", "known_error": "In our tests on 61 crystals, our DFT code and VASP agreed within 0.05 eV on a centre and 1 point on a share nine times in ten, but another choice of orbitals often changes a share by 10 to 60% of itself, and typically moves a centre by 0.1 eV, or by 0.3 for an early metal's d and 0.7 for a metal's p."}, "notes": ["Our DFT code projects the states on free atoms' orbitals, made orthogonal by Löwdin's method, and our own script averages over energy, so counts and shares are approximate.", "A shell's centre is the mean energy of the middle 80% of its filled states, over all its element's atoms, and its marks are the means around their 10% and 90% points. Its count includes its share of the bonds, so a formally empty shell has one too.", "What a shell has below the lowest energy that is counted, as in the 2s bands of N, O and F, is left out, so its count can be short.", "Energies are from the valence-band top, and states are counted down to −12 eV, or −17 for Ge 4s. A shell may have gaps between its marks, so its centre is a mean and needn't be a level. Weight in a distant band can pull a mark far out, and the centre too.", "The shares of the highest filled and the lowest empty state are means over any states that are degenerate with them. Those within 0.3 eV can differ, since a flatter band nearby can outweigh that state.", "The d shell of Er is wide enough to take in part of the neighbours' states, so its weight in the filled states can be too high.", "The remaining notes are on the crystal's structure and ground state.", "Er is calculated as trivalent, with its 4f electrons held in the core, so their moment and levels are left out. Its PAW file is pslibrary's, regenerated with an added f projector that was set by agreement with VASP.", "The gap in r²SCAN is usually too narrow, but the 4f levels that are left out, above all Pr's and Tb's, can really lie inside a wide gap, and make the real one narrower still."], "caution": "Some of these results are doubtful; see the notes after them.", "structure": {"cell": {"a": 7.332, "c": 4.75}, "sites": [["Er", "4e", 0.1578, 0.6578, 0.4939], ["Be", "4e", 0.3643, 0.8643, 0.0498], ["Ge", "2a", 0, 0, 0], ["O", "2c", 0, 0.5, 0.8104], ["O", "4e", 0.3577, 0.8577, 0.7177], ["O", "8f", 0.0822, 0.1706, 0.78]], "relaxed_in": "r²SCAN", "starting_structure": "a measured one from the Crystallography Open Database"}, "values": {"filled_shells": {"Er 5d": {"electrons_per_atom": 1.1, "centre_eV": -2.31, "lower_mark_eV": -4.8, "upper_mark_eV": -0.6}, "Ge 4s": {"electrons_per_atom": 0.5, "centre_eV": -7.15, "lower_mark_eV": -7.5, "upper_mark_eV": -5.0}, "Ge 4p": {"electrons_per_atom": 1.0, "centre_eV": -4.33, "lower_mark_eV": -5.4, "upper_mark_eV": -2.4}, "O 2p": {"electrons_per_atom": 5.0, "centre_eV": -2.13, "lower_mark_eV": -4.8, "upper_mark_eV": -0.4}}, "shares_within_0.3_eV_of_the_valence_band_top_percent": {"O 2p": 94, "Er 5d": 2, "the rest": 3}, "shares_within_0.3_eV_of_the_conduction_band_bottom_percent": {"Er 5d": 19, "O 2p": 11, "Ge 4s": 6, "the rest": 64}, "shares_of_the_highest_filled_state_percent": {"O 2p": 96, "Er 5d": 1, "the rest": 2}, "shares_of_the_lowest_empty_state_percent": {"Er 5d": 16, "O 2p": 8, "Ge 4s": 6, "the rest": 69}}, "ground_state": {"method": "r²SCAN", "program": "our DFT code", "energy_above_hull_meV_per_atom": 0, "magnetic_order_without_4f_moments": "none"}, "notes_on_the_results": {"notes": ["The rest of the states lies in shells that aren't named, such as most elements' outer s, or in no orbital, as between the atoms. At the conduction-band bottom it is so large that the named shells are a poor description. Most metals' empty p shells aren't projected on, so their neighbours' counts and shares take in part of that weight."]}, "run_times": {"this_property": ["Our DFT code, r²SCAN single point with density of states (24 atoms, 96 k-points, 768-point k-mesh for the density of states): 50 s on 16 vCPUs (AMD EPYC)."]}}